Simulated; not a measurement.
{"formula": "YPt2B2", "space_group": "C2/c", "property": "electric field gradients and quadrupole couplings", "method": {"name": "r²SCAN", "program": "dft", "known_error": "These runs use's own PAW data, which differ from the ground state's."}, "notes": ["The gradients are for atoms at rest. Vzz is the tensor's principal value of largest size. A coupling is the size of eQVzz/h, for the isotope's tabulated quadrupole moment Q (Stone, IAEA, INDC(NDS)-0833, 2021).", "Spin–orbit coupling is left out, which can move the gradients at and beside Pt. In our tests it moved some heavy elements' by next to nothing, and Bi's in Bi₂Se₃ by over half.", "We haven't compared a gradient at Pt with measurement, so the known error doesn't cover it."], "caution": "Some of these results are doubtful; see the notes after them.", "values": {"sites": {"Y": {"Vzz_1e21_V_per_m2": 7.3, "asymmetry": 0.29}, "Pt": {"Vzz_1e21_V_per_m2": -24.9, "asymmetry": 0.85, "Vzz_axis": "at 21° to its shortest bond (to B)"}, "B": {"Vzz_1e21_V_per_m2": 0.93, "asymmetry": 0.48, "isotope": "11B", "quadrupole_coupling_size_MHz": 0.909, "highest_NQR_line_MHz": 0.472}}}, "structure": {"cell": {"a": 8.857, "b": 5.516, "c": 7.389, "beta": 126.69}, "sites": [["Y", "4e", 0, 0.1354, 0.25], ["Pt", "8f", 0.181, 0.346, 0.7962], ["B", "8f", 0.1015, 0.4238, 0.0218]], "relaxed_in": "r²SCAN", "starting_structure": "a guess, made by putting other elements into another crystal's structure, and relaxing or resizing it with learned potentials"}, "ground_state": {"method": "r²SCAN", "program": "dft", "energy_above_hull_meV_per_atom": 68, "magnetic_order": "none"}, "notes_on_the_results": {"notes": ["By Löwdin's projections in the DFT code, Pt's d orbitals hold 8.75 electrons, and dxy + dx²−y² − (dxz + dyz)/2 − dz² is +0.23, with z along the axis of Vzz. These counts move charge from anions to cations, so they compare only between sites with like neighbours, and to about 0.03 electron. A positive imbalance makes Vzz more positive, but uneven p orbitals, which aren't counted, often outweigh it.", "The gradient at Pt is what is left of large parts that cancel.", "At Y and B, a coarser mesh of k-points may change the gradient by up to a quarter, or by 0.04 × 10²¹ V/m² where it is small.", "Where the asymmetry is near 1, Vzz's sign and axis say little."]}, "run_times": {"this_property": ["r²SCAN single point with electric field gradients (10 atoms, 2,816 k-points): 60 s on 16 vCPUs (Intel Xeon).", "r²SCAN single point with electric field gradients on a coarser k-mesh as a check (10 atoms, 1,296 k-points): 56 s on 4 vCPUs (Intel Xeon).", "r²SCAN single point (10 atoms, 576 k-points): 10 s on 16 vCPUs (AMD EPYC).", "Together these used 22 vCPU-minutes."]}}